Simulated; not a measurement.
{"formula": "La3AlO", "space_group": "Cmcm", "property": "electric field gradients and quadrupole couplings", "method": {"name": "r²SCAN+rVV10", "program": "dft", "known_error": "In our tests on 74 crystals, none a known magnet or with a U, 83 quadrupole couplings lay typically 10% from the measured ones, but small ones can be far off, and in four salts with nearly degenerate d orbitals Fe's Mössbauer splittings were mostly 1.6 to 3 times too large."}, "notes": ["The gradients are for atoms at rest. Vzz is the tensor's principal value of largest size. A coupling is the size of eQVzz/h, for the isotope's tabulated quadrupole moment Q (Stone, IAEA, INDC(NDS)-0833, 2021). A site's number counts its element's sites in the structure's order.", "The gradients are those of the magnetic state, whose order, uneven filling of the orbitals or slight distortion can give a site a gradient or an asymmetry that the structure's symmetry forbids. Where it makes a site's atoms differ, the largest is given. An NQR line leaves out the hyperfine field of that order, which would split it."], "caution": "Some of these results are doubtful; see the notes after them.", "structure": {"cell": {"a": 3.859, "b": 12.96, "c": 10.202}, "sites": [["La", "4c", 0, 0.0448, 0.25], ["La", "8f", 0, 0.3723, 0.0443], ["Al", "4c", 0, 0.7441, 0.25], ["O", "4a", 0, 0, 0]], "relaxed_in": "r²SCAN+rVV10", "starting_structure": "a calculated one from the Alexandria database"}, "values": {"sites": {"La1": {"Vzz_1e21_V_per_m2": -10.5, "asymmetry": 0.52, "isotope": "139La", "quadrupole_coupling_size_MHz": 52.3, "highest_NQR_line_MHz": 10.9}, "La2": {"Vzz_1e21_V_per_m2": 11.2, "asymmetry": 0.3, "isotope": "139La", "quadrupole_coupling_size_MHz": 55.8, "highest_NQR_line_MHz": 11.9}, "Al": {"Vzz_1e21_V_per_m2": 2.78, "asymmetry": 0.47, "Vzz_axis": "along a", "isotope": "27Al", "quadrupole_coupling_size_MHz": 9.85, "highest_NQR_line_MHz": 2.84}, "O": {"Vzz_1e21_V_per_m2": -0.45, "asymmetry": 0.35, "isotope": "17O", "quadrupole_coupling_size_MHz": 0.279, "highest_NQR_line_MHz": 0.082}}}, "ground_state": {"method": "r²SCAN+rVV10", "program": "dft", "energy_above_hull_meV_per_atom": 96, "magnetic_order": "antiferromagnetic"}, "notes_on_the_results": {"notes": ["By Löwdin's projections, Al's p orbital along the axis of Vzz holds 0.65 electrons, and the two across it 0.82 each on average. These counts move charge from anions to cations, so they compare only between sites with like neighbours, and to about 0.03 electron. In our tests an imbalance of under 0.2 electron followed the gradient poorly.", "At La1, La2 and O, a coarser mesh of k-points may change the gradient by up to a quarter, or by 0.04 × 10²¹ V/m² where it is small.", "The remaining notes are on the crystal's structure and ground state.", "The crystal lies 96 meV per atom above another structure of this formula, one from the Materials Project in space group Pm-3m.", "Each spin is spread over several atoms or lies between them. The spin density's absolute value adds up to 0.99 μB per formula unit, and the moments within atomic spheres, without their signs, to 0.22. The state that counts as parallel spins has a net moment of 0.52 μB per formula unit. DFT often gives a metal weak moments that the real one lacks, so this one's may not be real."]}, "run_times": {"this_property": ["r²SCAN+rVV10 single point with electric field gradients (20 atoms, 390 k-points, spin-polarised): 2.2 min on 16 vCPUs (Intel Xeon).", "r²SCAN+rVV10 single point with electric field gradients (20 atoms, 180 k-points, spin-polarised): 3.6 min on 4 vCPUs (Intel Xeon).", "r²SCAN+rVV10 single point (20 atoms, 216 k-points, spin-polarised): 9.3 min on 4 vCPUs (Intel Xeon).", "Together these used 87 vCPU-minutes."]}}